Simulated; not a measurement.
{"formula": "Ti4WIn3", "space_group": "P4/mmm", "property": "magnetic moments under pressure", "method": {"name": "r²SCAN, from cells of slightly less and more volume with the shape and atoms relaxed, at 0 K", "program": "dft", "known_error": "In our tests of r²SCAN on three strongly magnetic metals, the net moment's fall with pressure was within 12% of the measured one in two of them, but three times too small in YFe₂, and in 29 crystals whose d ln m/d ln V was 1 or more, another meta-GGA found no magnetic order in half, and typically differed by a factor of two in the rest."}, "notes": ["The values leave out spin–orbit coupling."], "caution": "The crystal's structure or ground state is in some doubt; see the notes after the results.", "values": {"log_moment_slope_with_log_volume": 8.64, "hydrostatic_bulk_modulus_GPa": 109}, "structure": {"cell": {"a": 3.218, "c": 14.156}, "sites": [["Ti", "2g", 0, 0, 0.1007], ["Ti", "2g", 0, 0, 0.3651], ["W", "1c", 0.5, 0.5, 0], ["In", "1d", 0.5, 0.5, 0.5], ["In", "2h", 0.5, 0.5, 0.2329]], "relaxed_in": "r²SCAN", "starting_structure": "a calculated one from the Alexandria database"}, "ground_state": {"method": "r²SCAN", "program": "dft", "energy_above_hull_meV_per_atom": 44, "magnetic_order": "antiferromagnetic"}, "notes_on_the_results": {"notes": ["With 2% less and more volume (steps of 0.02 in ln V), and the shape and atoms relaxed, in the same magnetic order, the pressure changes by +2.28 and −2.08 GPa, which is a bulk modulus of 109 GPa. Each 1% of volume changes a by 0.22% and c by 0.57%.", "The integral of the spin density's size, which is 0.17 μB per atom, changes by −18.63% when squeezed and by +15.93% when stretched, so d ln m/d ln V is 8.64.", "The remaining notes are on the crystal's structure and ground state.", "Only some starts reach its moments, and DFT often gives such a metal moments that the real one lacks, so this one's may not be real."]}, "run_times": {"this_property": ["r²SCAN relaxation in a fixed cell, 5 runs (16 atoms, 324 k-points, spin-polarised): from 36 s (2 steps) to 64 s (3 steps) on 16 vCPUs, summing to 4.5 min."]}}